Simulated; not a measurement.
{"formula": "Ca2Os2O7", "space_group": "C2", "property": "band gap and magnetic moments under pressure", "method": {"name": "r²SCAN, from cells of slightly less and more volume with the shape and atoms relaxed, at 0 K", "program": "dft", "known_error": "In our tests of r²SCAN on nine mostly stiff crystals without moments, the gap's dE/d ln V was on average 1.0 eV from the measured one and its dE/dP 7 meV per GPa, though a soft crystal's error per GPa can be many times that, and those tests say nothing of a magnet's slopes."}, "notes": ["The remaining notes are on the crystal's structure and ground state.", "The crystal's structure is within 0.1 Å of space group Imm2.", "With spin–orbit coupling a gap in r²SCAN is usually too narrow, so it needn't be nearer the real one than the gap without.", "The magnetic orders were compared without spin–orbit coupling, which is strong on Os, and can change which is lowest.", "r²SCAN can choose the wrong magnetic order, or give one to a crystal that really has none."], "caution": "Some of these results are doubtful; see the notes after them.", "structure": {"cell": {"a": 12.431, "b": 7.416, "c": 7.187, "beta": 125.29}, "sites": [["Ca", "4c", 0.0008, 0, 0.2507], ["Ca", "4c", 0.2438, 0.7579, 0.7431], ["Os", "4c", 0.0001, 0.5138, 0.7504], ["Os", "4c", 0.2492, 0.7648, 0.2489], ["O", "2a", 0, 0.439, 0], ["O", "2b", 0, 0.6161, 0.5], ["O", "4c", 0.131, 0.7012, 0.9265], ["O", "4c", 0.1311, 0.7059, 0.3407], ["O", "4c", 0.1316, 0.3343, 0.8296], ["O", "4c", 0.1344, 0.3369, 0.4338], ["O", "4c", 0.1516, 0.9955, 0.1505], ["O", "4c", 0.1575, 0.034, 0.6563]], "relaxed_in": "r²SCAN", "starting_structure": "a measured one from the Crystallography Open Database"}, "values": {"gap_slope_with_pressure_meV_per_GPa": -5.0, "gap_slope_with_log_volume_eV": 0.83, "least_direct_gap_slope_with_log_volume_eV": 0.61, "log_moment_slope_with_log_volume": 0.11, "hydrostatic_bulk_modulus_GPa": 165}, "ground_state": {"method": "r²SCAN", "program": "dft", "energy_above_hull_meV_per_atom": 0, "band_gap_eV": 0.37, "band_gap_with_spin_orbit_eV": 0.0, "magnetic_order": "antiferromagnetic"}, "notes_on_the_results": {"notes": ["With 1% less and more volume (steps of 0.01 in ln V), and the shape and atoms relaxed, in the same magnetic order, the pressure changes by +1.69 and −1.61 GPa, which is a bulk modulus of 165 GPa. Each 1% of volume changes a by 0.29%, b by 0.45% and c by 0.26%, and the angles too.", "The r²SCAN gap changes by −9 meV when squeezed and by +8 meV when stretched, so dE/d ln V is 0.83 eV and dE/dP is −5.0 meV per GPa.", "The least direct gap changes by −6 meV when squeezed and by +6 meV when stretched, so its dE/d ln V is 0.61 eV and its dE/dP is −3.7 meV per GPa.", "The integral of the spin density's size, which is 0.41 μB per atom, changes by −0.12% when squeezed and by +0.11% when stretched, so d ln m/d ln V is 0.11.", "A slope of under 1 eV in the volume is within the method's error, so even its sign is unsure.", "Spin–orbit coupling closes the gap in r²SCAN, so these values, which leave it out, may be far off.", "The remaining notes are on the crystal's structure and ground state.", "The crystal's relaxation began in space group Imma with 22 atoms in the primitive cell, and didn't keep that symmetry.", "Against the structure on which the magnetic orders were first compared, the lowest one's relaxation shifts atoms by up to 0.14 Å.", "Without a U, the gap in r²SCAN of a compound with moments on an open d shell can be several times too narrow."]}, "run_times": {"this_property": ["r²SCAN relaxation in a fixed cell, 7 runs (44 atoms, 75 k-points, spin-polarised): from 95 s (1 step) to 5.2 min (7 steps) on 16 vCPUs (AMD EPYC), summing to 25 min.", "r²SCAN single point with band energies, 3 runs (44 atoms, 75 k-points, bands at 16 k-points, spin-polarised): 59 to 70 s each on 16 vCPUs (AMD EPYC), summing to 3.1 min.", "Together these used 7.5 vCPU-hours."]}}